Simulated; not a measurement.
{"formula": "Fe3Co4Al", "space_group": "P4/mmm", "property": "pair of antisites", "of": {"defect": "Al and Fe on each other's sites", "charge": 0}, "method": {"name": "r²SCAN supercell, relaxed in a fixed cell", "program": "dft", "known_error": "It wasn't checked against measurement; in our tests larger cells changed it by up to 0.52 eV, and may change it by more where the two atoms aren't neighbours or leave their sites."}, "notes": ["Two nearby atoms of unlike elements, from among Al, Co and Fe, were exchanged in a ferromagnetic supercell of 64 atoms that repeats every 9.8 Å, and all atoms were relaxed in the fixed cell.", "An element's sites are numbered in the order in which the structure lists them.", "The remaining notes are on the crystal's structure and ground state.", "r²SCAN can give a metal moments that are too large, or that the real one lacks, and can choose the wrong order."], "values": {"energy_to_exchange_two_nearby_atoms_eV": -0.06}, "structure": {"cell": {"a": 4.013, "c": 5.683}, "sites": [["Fe", "1a", 0, 0, 0], ["Fe", "1b", 0, 0, 0.5], ["Fe", "1c", 0.5, 0.5, 0], ["Co", "4i", 0, 0.5, 0.2445], ["Al", "1d", 0.5, 0.5, 0.5]], "relaxed_in": "r²SCAN", "starting_structure": "a calculated one from the Alexandria database"}, "ground_state": {"method": "r²SCAN", "program": "dft", "energy_above_hull_meV_per_atom": 0, "magnetic_order": "ferromagnetic"}, "notes_on_the_results": {"notes": ["The cheapest pair is Al–Fe1 (4.02 Å), whose exchange takes −0.06 eV. Since that is below zero, the crystal is lower with some atoms exchanged than in this order.", "The mean distance to the atoms that were nearest to each site goes from 2.48 to 2.44 Å with Fe on Al's site (8 Co) and from 2.44 to 2.48 Å with Al on Fe1's site (8 Co).", "The exchanged atoms' moments: Fe +3.1 μB, against +3.1 on its own site. Each is counted in a sphere whose size follows the atom's shortest bond, so part of a change can come from that. It changes the crystal's net moment by +0.13 μB.", "A learned potential (PET-OMat) gave DFT its first guesses, and found no other low minimum by pushing the atoms around this pair, leaving aside any in which it goes back. Also relaxed: Al–Fe2 (2.84 Å), 0.16 eV higher; Al–Fe3 (2.84 Å), 0.24 eV higher; Co–Fe1 (2.44 Å), 1.00 eV higher; Co–Fe3 (2.44 Å), 1.07 eV higher; Co–Fe2 (2.48 Å), 1.09 eV higher. That comparison is only on the relaxation's coarser k-points. A further pair was relaxed only with that potential, which puts Al–Co (2.48 Å) higher, though it can misrank them."]}, "run_times": {"this_property": ["The learned potential PET-OMat, relaxations of a supercell with an antisite pair (64 atoms, 7 defect positions): 24 s on 16 vCPUs (AMD EPYC).", "r²SCAN relaxation in a fixed cell, 5 runs (64 atoms, 3×3×3 k-mesh, spin-polarised, 4 steps): 73 s to 2.8 min each on 16 vCPUs (AMD EPYC), summing to 9.1 min.", "r²SCAN relaxation in a fixed cell (64 atoms, 3×3×3 k-mesh, spin-polarised, 4 steps): 3.5 min on 4 vCPUs (AMD EPYC).", "r²SCAN relaxation in a fixed cell (64 atoms, 3×3×3 k-mesh, spin-polarised, 4 steps): 8 s on one H100 GPU.", "r²SCAN single point, 3 runs (64 atoms, spin-polarised): from 2.0 min (3×3×3 k-mesh) to 5.3 min (192 k-points) on 16 vCPUs (AMD EPYC), summing to 9.9 min.", "r²SCAN single point, 7 runs (spin-polarised): from 24 s (8 atoms, 216 k-points) to 14 min (64 atoms, 3×3×3 k-mesh) on 4 vCPUs, summing to 47 min.", "r²SCAN single point, 2 runs (64 atoms, 3×3×3 k-mesh, spin-polarised): 8 s each on one H100 GPU.", "Together these used 8.6 vCPU-hours and 23 s of an H100.", "Its runs, timed or not, include those on the perfect crystal."]}}